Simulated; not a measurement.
{"formula": "Zn4MnTe5", "space_group": "P3m1", "property": "electric field gradients and quadrupole couplings", "method": {"name": "r²SCAN+rVV10", "program": "dft", "known_error": "In our tests on 74 crystals, none a known magnet or with a U, 83 quadrupole couplings lay typically 10% from the measured ones, but small ones can be far off, and in four salts with nearly degenerate d orbitals Fe's Mössbauer splittings were mostly 1.6 to 3 times too large."}, "notes": ["The gradients are for atoms at rest. Vzz is the tensor's principal value of largest size. A coupling is the size of eQVzz/h, for the isotope's tabulated quadrupole moment Q (Stone, IAEA, INDC(NDS)-0833, 2021). A site's number counts its element's sites in the structure's order.", "Spin–orbit coupling is left out, which can move the gradients at and beside Te. In our tests it moved some heavy elements' by next to nothing, and Bi's in Bi₂Se₃ by over half.", "The gradients are those of the magnetic state, whose order, uneven filling of the orbitals or slight distortion can give a site a gradient or an asymmetry that the structure's symmetry forbids. Where it makes a site's atoms differ, the largest is given. An NQR line leaves out the hyperfine field of that order, which would split it.", "The remaining notes are on the crystal's structure and ground state.", "A non-collinear magnetic order, of which none was calculated, may be lower.", "Without a U, the gap in r²SCAN+rVV10 of a compound with moments on an open d shell can be several times too narrow.", "With spin–orbit coupling a gap in r²SCAN+rVV10 is usually too narrow, so it needn't be nearer the real one than the gap without.", "r²SCAN+rVV10 can choose the wrong magnetic order, or give one to a crystal that really has none."], "caution": "Some of these results are doubtful; see the notes after them.", "structure": {"cell": {"a": 4.305, "c": 35.714}, "sites": [["Zn", "1a", 0, 0, 0], ["Zn", "1a", 0, 0, 0.1973], ["Zn", "1a", 0, 0, 0.3947], ["Zn", "1a", 0, 0, 0.5921], ["Zn", "1a", 0, 0, 0.7961], ["Zn", "1b", "1/3", "2/3", 0.0986], ["Zn", "1b", "1/3", "2/3", 0.296], ["Zn", "1b", "1/3", "2/3", 0.4934], ["Mn", "1b", "1/3", "2/3", 0.6933], ["Mn", "1b", "1/3", "2/3", 0.8972], ["Te", "1a", 0, 0, 0.1234], ["Te", "1a", 0, 0, 0.3208], ["Te", "1a", 0, 0, 0.5182], ["Te", "1a", 0, 0, 0.7222], ["Te", "1a", 0, 0, 0.9261], ["Te", "1b", "1/3", "2/3", 0.0246], ["Te", "1b", "1/3", "2/3", 0.2221], ["Te", "1b", "1/3", "2/3", 0.4195], ["Te", "1b", "1/3", "2/3", 0.6173], ["Te", "1b", "1/3", "2/3", 0.8212]], "relaxed_in": "r²SCAN+rVV10", "starting_structure": "a calculated one from the Alexandria database"}, "values": {"sites": {"Zn1": {"Vzz_1e21_V_per_m2": 0.42, "asymmetry": 0.06, "isotope": "67Zn", "quadrupole_coupling_size_MHz": 1.23, "highest_NQR_line_MHz": 0.37}, "Zn2": {"Vzz_1e21_V_per_m2": 0.062, "asymmetry": 0.81, "isotope": "67Zn", "quadrupole_coupling_size_MHz": 0.183, "highest_NQR_line_MHz": 0.05}, "Zn3": {"Vzz_1e21_V_per_m2": 0.061, "asymmetry": 0.87, "isotope": "67Zn", "quadrupole_coupling_size_MHz": 0.181, "highest_NQR_line_MHz": 0.049}, "Zn4": {"Vzz_1e21_V_per_m2": -0.26, "asymmetry": 0.22, "isotope": "67Zn", "quadrupole_coupling_size_MHz": 0.773, "highest_NQR_line_MHz": 0.23}, "Zn5": {"Vzz_1e21_V_per_m2": 0.168, "asymmetry": 0.11, "isotope": "67Zn", "quadrupole_coupling_size_MHz": 0.495, "highest_NQR_line_MHz": 0.148}, "Zn6": {"Vzz_1e21_V_per_m2": -0.066, "asymmetry": 0.49, "isotope": "67Zn", "quadrupole_coupling_size_MHz": 0.196, "highest_NQR_line_MHz": 0.056}, "Zn7": {"Vzz_1e21_V_per_m2": -0.061, "asymmetry": 0.78, "isotope": "67Zn", "quadrupole_coupling_size_MHz": 0.18, "highest_NQR_line_MHz": 0.049}, "Zn8": {"Vzz_1e21_V_per_m2": 0.06, "asymmetry": 0.93, "isotope": "67Zn", "quadrupole_coupling_size_MHz": 0.177, "highest_NQR_line_MHz": 0.047}, "Mn1": {"Vzz_1e21_V_per_m2": -0.48, "asymmetry": 0.21, "Vzz_axis": "at 48° to its shortest bond (to Te)", "isotope": "55Mn", "quadrupole_coupling_size_MHz": 3.84, "highest_NQR_line_MHz": 1.14}, "Mn2": {"Vzz_1e21_V_per_m2": -0.52, "asymmetry": 0.17, "Vzz_axis": "at 48° to its shortest bond (to Te)", "isotope": "55Mn", "quadrupole_coupling_size_MHz": 4.14, "highest_NQR_line_MHz": 1.23}, "Te1": {"Vzz_1e21_V_per_m2": 0.67, "asymmetry": 0.65}, "Te2": {"Vzz_1e21_V_per_m2": 0.61, "asymmetry": 0.74}, "Te3": {"Vzz_1e21_V_per_m2": 0.59, "asymmetry": 0.74}, "Te4": {"Vzz_1e21_V_per_m2": 11.5, "asymmetry": 0.14}, "Te5": {"Vzz_1e21_V_per_m2": 11.4, "asymmetry": 0.15}, "Te6": {"Vzz_1e21_V_per_m2": 0.47, "asymmetry": 0.8}, "Te7": {"Vzz_1e21_V_per_m2": 0.62, "asymmetry": 0.71}, "Te8": {"Vzz_1e21_V_per_m2": 0.64, "asymmetry": 0.69}, "Te9": {"Vzz_1e21_V_per_m2": -7.22, "asymmetry": 0.03}, "Te10": {"Vzz_1e21_V_per_m2": -7.46, "asymmetry": 0.01}}}, "ground_state": {"method": "r²SCAN+rVV10", "program": "dft", "energy_above_hull_meV_per_atom": 16, "magnetic_order": "antiferromagnetic"}, "notes_on_the_results": {"notes": ["By Löwdin's projections, Mn1's d orbitals hold 5.38 electrons, and dxy + dx²−y² − (dxz + dyz)/2 − dz² is 0.00, with z along the axis of Vzz; Mn2's d orbitals hold 5.38 electrons, and dxy + dx²−y² − (dxz + dyz)/2 − dz² is 0.00, with z along the axis of Vzz. These counts move charge from anions to cations, so they compare only between sites with like neighbours, and to about 0.03 electron. A positive imbalance makes Vzz more positive, but uneven p orbitals, which aren't counted, often outweigh it.", "Where the asymmetry is near 1, Vzz's sign and axis say little.", "The remaining notes are on the crystal's structure and ground state.", "In its magnetic order, a distortion strains the crystal by up to 0.2% and shifts atoms by up to 0.01 Å, which is averaged out in the structure that is given.", "The ground state's band edges weren't searched for again with spin–orbit coupling, so its gap with that may be too wide."]}, "run_times": {"this_property": ["r²SCAN+rVV10 single point with electric field gradients (40 atoms, 45 k-points, spin-polarised): 3.4 min on 16 vCPUs (Intel Xeon).", "r²SCAN+rVV10 single point (40 atoms, 45 k-points, spin-polarised): 2.1 min on 16 vCPUs (AMD EPYC).", "Together these used 88 vCPU-minutes."]}}